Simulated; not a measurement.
{"fragment": "SiHCl3", "formula": "SiHCl3", "covered_by": "acac*, 5 in the cell, or 3.4 a nm²", "abbreviations": {"acac": "acetylacetonate, C5H7O2"}, "face": "CoSi₂(111)", "about": "Part of a network of reactions for the thermal atomic layer deposition of CoSi2 on itself. The slab was cut from the crystal at rev-vdW-DF2's lattice (a = 5.349 Å), and is 10.7 Å thick, with its lowest 50% of atoms held and Si outermost. In rev-vdW-DF2 it had the lowest surface energy of 18 endings of 9 low-index faces that aren't polar, each in its smallest cell, at chemical potentials midway between those of the film's equilibria with its two neighbouring solids. In rev-vdW-DF2's tests of this slab with Cl, CO and an adatom, a finer k-mesh than the energies' moved an energy of adsorption by up to 0.02 eV (1.6%), a wider cell (where the site was the same) by 0.01 eV (1.2%), and more held layers by 0.09 eV (7.5%), where the percentages are of those energies' mean size.", "method": "Plane-wave PAW DFT in our DFT code. rev-vdW-DF2 made the structures and vibrations, from starts that learned potentials proposed, and r²SCAN+rVV10, optB88-vdW and RPBE are single points on those structures. optB88-vdW is close kin to rev-vdW-DF2, so their agreement shows little. RPBE has no dispersion, so it binds large fragments too weakly, to the slab and to each other. A star marks what is adsorbed. Energies are electronic, with no zero-point energy unless they say so. PET-MAD ran with D3 dispersion. The slab is Co48Si96, with its lowest 72 atoms held, in a cell of 1.49 nm² by 32.5 Å, with a dipole correction. Its k-mesh is 2×2 shifted for structures and 3×3 shifted for energies, which are extrapolated from a Gaussian smearing of 0.2 eV. Each energy had a search for lower electronic states. rev-vdW-DF2's also tested for a magnet, and the other methods have spin only where it found one. In a bond or a structure the slab's atoms are marked (s) and the layer's (l), and z is from the slab's highest atom under the layer alone. Atoms count as bonded within 1.22 times the sum of their covalent radii plus 0.1 Å, and hollows of different stacking aren't told apart. Wavenumbers are with the slab held still, so by the reduced mass the stretch of a bond to one of its atoms is too low, by up to about half where that atom is much the lighter. The layer is held still too, so the stretch of a heavy atom's bond to one of its light atoms can be several times too low. The layer's copies are spectators, and whatever the equation names is added to them. Every structure has that same count, which stay whole on the slab but are arranged anew, and its energy is taken against the layer alone, as its own search arranged it, which needn't be the lowest way. What is added can squeeze the spectators into the rest of a small cell, which can cost more than on a wide face at this coverage. Only a metal atom that is added, bare or in a complex, may bond to spectators, and not if one of its ligands is their like. Any other bond to one counts as another species, and so as another step. Whether such a layer would form, or last at a process's temperature, isn't tested here.", "the_layer_alone_in_rev-vdW-DF2": {"copies_by_their_bonds": {"O to 1 Si (×2)": 5}}, "known_errors": ["Against 9 binding energies of H, O and small molecules on Ru, Rh and Ir, derived from measurements, the mean absolute error was 0.33 eV (29% of the mean size) in rev-vdW-DF2, 0.49 (43%) in r²SCAN+rVV10, 0.33 (29%) in optB88-vdW and 0.29 (25%) in RPBE. In rev-vdW-DF2, all of them were too strong. RPBE's error is mostly that of NH₃ and two alkanes, which it binds too weakly or not at all. In rev-vdW-DF2, 7 differences between them of over 0.2 eV (0.61 on average) were 25% off, and 100% had the right sign. So rev-vdW-DF2 missed our pass mark (0.2 eV and 25%, with differences under 50% off and 85% right in sign). Trends between faces are barely tested. No measured case had a halogen, a precursor or a large ligand, or was on Mo or a compound.", "That check is of clean faces. Among spectators only two values were checked, water's binding among O on Ru and CO's barrier to burning among O on Rh (with 0.44 of a layer, against the measured 0.5), and the mean absolute error was 0.18 eV (20% of the mean size) in rev-vdW-DF2, 0.33 (37%) in r²SCAN+rVV10, 0.18 (21%) in optB88-vdW and 0.27 (30%) in RPBE. These are too few for a pass.", "A lower arrangement may exist. A fragment that is no step's reactant has seldom had such a start.", "Of 161 random states and tops on covered faces, a search twice as long from another seed found one lower by over 0.1 eV for 29 (18%), by 1.12 eV at most, and only a higher one for 25. It found one for 1 of the 2 that had none.", "In 14 random cases with no spin in the narrower cells, VASP's r²SCAN+rVV10 gave the saddles' heights over their two ends within 0.008 eV of this program's on average (1.0% of their mean size), and 0.04 eV at worst."], "search": "The learned potential PET-MAD relaxed 56 starts, and then 32 changes to the lowest. The starts brought the free molecule down onto the layer or into a hole in it, or took its poses from the clean face, so a lower form may lie behind a barrier. Some were set aside, as two spectators came within bonding distance (1 start). Another learned potential relaxed the lowest again. DFT relaxed 4 of the proposed structures.", "reaction": "SiHCl3(g) → SiHCl3*", "its_energy_eV": {"covered": {"rev-vdW-DF2": -0.32, "r²SCAN+rVV10": -0.35, "optB88-vdW": -0.47, "RPBE": 0.2, "range": "0.67 eV, 200% of their mean size (0.15 eV without RPBE)", "signs": "differ, but only by RPBE's"}, "clean": {"rev-vdW-DF2": -0.39, "r²SCAN+rVV10": -0.41, "optB88-vdW": -0.5, "RPBE": 0.22}}, "rise_from_the_clean_face_eV": {"rev-vdW-DF2": 0.07, "r²SCAN+rVV10": 0.06, "optB88-vdW": 0.03, "RPBE": -0.02, "range": "0.09 eV, of values near zero (0.04 eV without RPBE)", "signs": "too near zero to tell"}, "in_rev-vdW-DF2": {"bonded": "it lies clear of the slab", "bonded_on_the_clean_face": "no bond to the slab", "bonds_to_the_slab_Å": "none, and the nearest contact is 5.78 Å", "own_bonds_Å": {"Cl1–Si2": 2.04, "Si2–H3": 1.48, "Si2–Cl4": 2.05, "Si2–Cl5": 2.04}, "bader_charge_e": -0.0, "bader_charges_e": {"Cl1": -0.73, "Si2": 2.81, "H3": -0.62, "Cl4": -0.73, "Cl5": -0.73}, "work_function_eV": {"the_layer_alone": 3.07, "with_it": 2.95}, "wavenumbers_cm-1": "15 20 24 35 37 42 164 166 237 469 566 571 770 774 2232", "to_the_nearest_spectators_Å": ["Cl5–H(l) 2.94", "Cl5–H(l) 2.96", "Cl1–H(l) 3.16"], "structure_Å": "Cl1 0.00 0.00 6.01; Si2 0.33 1.82 6.87; H3 1.03 1.64 8.16; Cl4 -1.47 2.75 7.21; Cl5 1.47 2.99 5.65; H(l) -0.02 2.41 3.18; H(l) 3.18 4.40 3.69; H(l) -0.50 -2.37 3.98"}, "notes": ["Some of the clean face's values are from a cell of another width."], "run_times": ["a search for a fragment's layers with the learned potential PET-MAD (270 atoms): 12,859 s on 16 vCPUs (AMD EPYC).", "anneals by molecular dynamics, and relaxations with a learned potential, and not DFT (214 atoms): 112 s on one shared H100.", "relaxations with a learned potential, and not DFT, 2 runs (214 to 219 atoms): 2 to 5 s each on one shared H100.", "rev-vdW-DF2 relaxation of a slab in our DFT code, 9 runs (214 to 219 atoms): 685 to 2,384 s each on 16 vCPUs (AMD EPYC, Intel Xeon).", "rev-vdW-DF2 single point on a slab in our DFT code, with a search for lower electronic states, 3 runs (214 to 219 atoms): 471 to 589 s each on 32 vCPUs (AMD EPYC).", "a search for a fragment's poses with the learned potential PET-MAD (149 atoms): 707 s on 16 vCPUs (AMD EPYC).", "a search for a fragment's poses among spectators with the learned potential PET-MAD (219 atoms): 1,355 s on 16 vCPUs (Intel Xeon).", "r²SCAN+rVV10 single point on a slab in our DFT code, with a search for lower electronic states, 3 runs (214 to 219 atoms): 227 to 433 s each on 32 vCPUs (AMD EPYC, Intel Xeon).", "optB88-vdW single point on a slab in our DFT code, with a search for lower electronic states, 3 runs (214 to 219 atoms): 90 to 100 s each on 32 vCPUs (AMD EPYC, Intel Xeon).", "RPBE single point on a slab in our DFT code, with a search for lower electronic states, 3 runs (214 to 219 atoms): 53 to 73 s each on 32 vCPUs (AMD EPYC).", "rev-vdW-DF2 single point on a slab in our DFT code, with a search for lower electronic states, 2 runs (214 atoms): 65 to 236 s each on 16 vCPUs (AMD EPYC, Intel Xeon).", "rev-vdW-DF2 force constants of an adsorbate by finite differences in our DFT code (219 atoms): 1,619 s on 16 vCPUs (Intel Xeon)."]}